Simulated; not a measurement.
{"material": "P-3m1 Ta₂C(0001) on Fm-3m Ir(111)", "family": "joints between two conductors", "design": {"substrate": "Ir", "film": "Ta2C", "fit": 1}, "method": "One abrupt interface between two stoichiometric slabs in vacuum, at 0 K, with the film strained to the substrate. Indices are on the axes of each space group's standard setting. Each crystal was relaxed beforehand in r²SCAN+rVV10 in VASP. The learned potential PET-MAD ranked its faces and endings, and with D3 chose the arrangement, and but for magnetic metals and some other magnets set the film's thinning and inner displacements and each slab's far face, which DFT holds as they are. r²SCAN+rVV10 in our DFT code (PAW, 480 eV, dipole correction) relaxed up to 6 Å on each side of the interface, and the same atoms of each slab alone, for up to three pairs of endings. The values are those of the pair with the highest work of separation less the cost of its two cuts, which is the potential's less what the bare slabs gain in DFT.", "check_against_measurements": {"summary": "The works were compared with published values for 30 pairs. The 6 pairs of solid elements, whose values rest on estimated surface energies, were 0.27 J/m² off (root mean square), but the 24 of a metal on a carbide, nitride or boride, mostly measured as liquid drops and then raised by 28% (the median by which the solid metals' calculated surface energies exceed their liquids' measured surface tensions), were 1.3 J/m² too high on average, and their differences hardly beat predicting none (1.15 against 1.26 J/m²). The work functions of 41 faces, nearly all of elements, were 0.31 eV off, and 0.11 eV too low on average. Works between other compounds, and the distance, are unchecked. About a fifth of the library was added after this comparison: most of its magnets, ordered alloys and semimetals, every crystal of over 24 atoms, and those with Pr, Nd or a noble gas.", "properties": {"work of separation": {"bar": "missed, with an error in a change of 1.18 J/m², against a bar of 0.45 and 1.44 for predicting no change", "least_change_taken_as_resolved": "1.45 J/m²"}, "contact potential": {"bar": "missed, with an error in a change of 0.41 eV, against a bar of 0.30 and 0.82 for predicting no change", "least_change_taken_as_resolved": "0.45 eV"}}}, "warnings": ["Nothing tests how far the two crystals would react in time, or whether this interface could be grown. Other faces, endings or oxygen contents can give very different values."], "substrate": {"formula": "Ir", "space_group": "Fm-3m", "lattice_lengths_A": [3.833, 3.833, 3.833], "face": "(111)", "cells_in_the_ending": 1, "outer_planes_before_relaxing": "Ir, Ir at 2.2 Å", "bare_work_function_eV": 5.63}, "film": {"formula": "Ta2C", "space_group": "P-3m1", "lattice_lengths_A": [3.103, 3.103, 4.935], "face": "(0001)", "cells_in_the_ending": 1, "outer_planes_before_relaxing": "Ta, C at 1.3 Å, Ta at 2.5 Å", "on_the_relaxed_bare_face": "each element's outermost atom lies at a depth of 0.0 Å for Ta and 1.2 Å for C", "note": "The lattice lengths are the unstrained crystal's, and the bare levels the strained film's.", "bare_work_function_eV": 5.04}, "fit": "3 cells of Ta₂C(0001) on 4 of Ir(111), with [01-10] along [10-1], in 25.4 Å² and 51 atoms; the film is strained by +0.9% and +0.9% in the plane and −0.5% along its normal", "values": {"work_of_separation_J_per_m2": 6.71, "shortest_distance_across_A": 2.5, "contact_potential_eV": -0.59}, "standard_errors": {}, "definitions": {"work_of_separation_J_per_m2": "The energy to part the interface into two relaxed slabs, with the film still strained.", "shortest_distance_across_A": "The shortest distance between an atom of the substrate and one of the film.", "contact_potential_eV": "The film's work function less the substrate's, on the bare faces that join."}, "search": ["the learned potential PET-MAD, with D3's dispersion, relaxed 32 placings, and has a work of separation of 6.65 J/m² for this one", "Ta₂C ends, before relaxing and in one cell of its face, in Ta, C at 1.3 Å, Ta at 2.5 Å"], "other_endings": [], "bonding": "shortest distance across 2.50 Å (Ta–Ir, the film's atom first); contacts within 1.17 times their covalent radii and 0.7 Å of both atoms' shortest: Ta–Ir 23.6 per nm² at 2.50–2.82 Å", "structure": {"cell_A": [[5.42, 0.0, 0.0], [-2.71, 4.694, 0.0], [0.0, 0.0, 40.32]], "symbols": "Ir Ir Ir Ir Ir Ir Ir Ir Ir Ir Ir Ir Ir Ir Ir Ir Ir Ir Ir Ir Ir Ir Ir Ir Ta C Ta Ta C Ta Ta C Ta Ta C Ta Ta C Ta Ta C Ta Ta C Ta Ta C Ta Ta C Ta", "substrate_atoms": 24, "positions_from_the_learned_potential_A": [[1.36, 0.78, 7.36], [0.0, 1.56, 9.53], [0.0, 0.0, 11.73], [1.35, 0.79, 13.96], [-0.04, 1.55, 16.16], [-2.69, 4.67, 18.49], [0.0, 3.13, 7.36], [-1.35, 3.91, 9.53], [-1.36, 2.35, 11.73], [0.0, 3.13, 13.96], [-1.33, 3.93, 16.16], [4.03, 2.4, 18.49], [4.07, 0.78, 7.36], [2.71, 1.56, 9.53], [2.71, -0.0, 11.73], [4.06, 0.78, 13.95], [2.71, 1.58, 16.16], [2.8, 0.04, 18.36], [2.71, 3.13, 7.36], [1.36, 3.91, 9.53], [1.36, 2.35, 11.73], [2.72, 3.14, 13.96], [1.38, 3.89, 16.15], [1.31, 2.31, 18.35], [1.09, 1.29, 32.96], [2.9, 1.29, 31.71], [-0.71, 4.42, 30.48], [1.09, 1.29, 28.07], [2.9, 1.29, 26.82], [-0.72, 4.42, 25.58], [1.09, 1.28, 23.17], [2.89, 1.27, 21.91], [-0.78, 4.36, 20.7], [-1.62, 2.85, 32.96], [0.19, 2.85, 31.71], [-0.71, 1.29, 30.48], [-1.62, 2.85, 28.07], [0.18, 2.85, 26.82], [-0.72, 1.29, 25.58], [-1.62, 2.83, 23.19], [0.19, 2.85, 21.91], [-0.71, 1.27, 20.71], [1.09, 4.42, 32.96], [-2.52, 4.42, 31.71], [2.0, 2.85, 30.48], [1.09, 4.42, 28.07], [-2.52, 4.42, 26.82], [1.99, 2.85, 25.58], [1.08, 4.41, 23.17], [-2.53, 4.41, 21.99], [2.05, 2.87, 20.71]], "relaxed_positions_A": [[1.36, 0.78, 7.36], [0.0, 1.56, 9.53], [0.0, 0.0, 11.73], [1.34, 0.79, 13.95], [-0.05, 1.57, 16.15], [-2.72, 4.71, 18.45], [0.0, 3.13, 7.36], [-1.35, 3.91, 9.53], [-1.36, 2.35, 11.73], [-0.0, 3.13, 13.95], [-1.34, 3.95, 16.15], [3.98, 2.43, 18.39], [4.07, 0.78, 7.36], [2.71, 1.56, 9.53], [2.71, 0.0, 11.73], [4.05, 0.78, 13.95], [2.7, 1.56, 16.16], [2.79, 0.01, 18.39], [2.71, 3.13, 7.36], [1.36, 3.91, 9.53], [1.36, 2.35, 11.73], [2.71, 3.13, 13.95], [1.38, 3.88, 16.15], [1.3, 2.27, 18.41], [0.91, 1.6, 32.96], [2.72, 1.6, 31.71], [-0.9, 4.73, 30.48], [0.91, 1.6, 28.07], [2.71, 1.6, 26.83], [-0.9, 4.72, 25.59], [0.92, 1.61, 23.16], [2.72, 1.6, 21.88], [-0.96, 4.73, 20.66], [-1.8, 3.16, 32.96], [0.01, 3.16, 31.71], [-0.9, 1.6, 30.48], [-1.8, 3.16, 28.07], [0.0, 3.16, 26.83], [-0.9, 1.6, 25.59], [-1.79, 3.16, 23.15], [0.0, 3.17, 21.89], [-0.86, 1.56, 20.66], [0.91, 4.73, 32.96], [-2.7, 4.73, 31.71], [1.81, 3.16, 30.48], [0.91, 4.72, 28.07], [-2.71, 4.73, 26.83], [1.81, 3.16, 25.59], [0.9, 4.73, 23.15], [-2.71, 4.73, 21.99], [1.84, 3.22, 20.66]], "largest_force_eV_per_A": 0.043}, "run_times": ["structure search with the learned potential PET-MAD and D3 (51 atoms): 72 s on 16 vCPUs (AMD EPYC).", "r²SCAN+rVV10 relaxation of a slab in our DFT code, 3 runs (24 to 51 atoms): 20 to 355 s each on 16 vCPUs (AMD EPYC, Intel Xeon).", "r²SCAN+rVV10 single point of a slab in our DFT code, 3 runs (24 to 51 atoms): 65 to 168 s each on 16 vCPUs (Intel Xeon)."]}